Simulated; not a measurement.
{"formula": "CdO", "space_group": "P6_3mc", "property": "lattice thermal conductivity", "of": {"temperature_K": 300}, "method": {"name": "the phonons' Boltzmann equation with three-phonon, four-phonon and isotope scattering, and wave-like tunnelling between branches, on forces from r²SCAN", "program": "The DFT code, phono3py 4.13 and FourPhonon 1.3, with our own scripts for the force constants", "known_error": "In our test of r²SCAN near 300 K on 44 crystals that are bonded in three dimensions, it lay typically 13% above single crystals' measured values and 50% above polycrystals', and one in ten was off by a factor of 2."}, "notes": ["The conductivity is a mean over directions, for the perfect lattice as it is at 0 K, whether or not that survives to this temperature.", "The force constants were fitted to the forces in 108 randomly displaced supercells, without the long-range forces of Born charges, for which the crystal's gap in r²SCAN is too narrow.", "The strongest bonds set the cubic forces' share, which says little of a loosely held atom.", "The carriers' medians are weighted by the heat that each mode carries, and that of the free path needn't be the product of the other two. These medians follow whichever modes still carry the heat, so more scattering can raise them.", "Branches are counted from the lowest at each wavevector.", "The phonons' mesh has 1,445 wavevectors, and a listed mode's share of the heat is that of all its equivalent wavevectors together. The modes nearest Γ also stand for the longer waves that the mesh misses, so their shares, and those of the lowest frequencies, depend on the mesh. The four-phonon rates are sampled at random, so the lifetime and share of a mode that is scattered mostly that way can be far off.", "Tunnelling between branches is in the conductivity, and is left out of the shares of the heat and of the medians.", "The grains' walls are taken to scatter every phonon. The values by axis within one grain include tunnelling.", "An element's sites are numbered in the order in which the structure lists them.", "Wavevectors q are in the reciprocal axes of the conventional cell.", "The remaining notes are on the crystal's structure and ground state.", "The gap of an oxide of Zn, Cd, In or tetravalent Sn in r²SCAN is often half the real one."], "structure": {"cell": {"a": 3.608, "c": 11.568}, "sites": [["Cd", "2a", 0, 0, 0], ["Cd", "2b", "1/3", "2/3", 0.2503], ["O", "2a", 0, 0, 0.1909], ["O", "2b", "1/3", "2/3", 0.4404]], "relaxed_in": "r²SCAN", "starting_structure": "a calculated one from the Alexandria database"}, "values": {"conductivity_W_per_m_K": 10, "conductivity_by_axis_W_per_m_K": {"a": 10, "b": 10, "c": 9.4}, "isotopically_pure_conductivity_W_per_m_K": 10, "conductivity_in_100_nm_grains_W_per_m_K": 7.3, "conductivity_by_axis_within_one_100_nm_grain_W_per_m_K": {"a": 7.6, "b": 7.6, "c": 6.7}, "frequency_below_which_heat_is_carried_in_100_nm_grains_cm-1": {"50%": 66, "90%": 154}, "percent_of_heat_by_the_lowest_three_branches_in_100_nm_grains": 32, "lattice_thermal_diffusivity_mm2_per_s": 4.6, "isochoric_heat_capacity_MJ_per_m3_K": 2.17, "heat_carriers": {"median_free_path_nm": 26, "median_speed_km_per_s": 1.7, "median_lifetime_ps": 14, "percent_of_heat_capacity_that_carries_half_the_heat": 6.6}, "frequency_below_which_heat_is_carried_cm-1": {"50%": 59, "90%": 140}, "percent_of_heat_by_frequency_cm-1": {"0 to 20": 5, "20 to 40": 21, "40 to 60": 26, "60 to 80": 20, "80 to 100": 12, "100 to 120": 3, "120 to 140": 2, "140 to 160": 3, "160 to 180": 3, "over 180": 4}, "percent_of_heat_by_branch": {"1": 9, "2": 14, "3": 15, "4": 13, "5": 8, "6": 4, "7 to 24": 37}, "modes_that_carry_the_most_heat": [{"branch": 3, "at": "q = (1/17, 0, 0)", "equivalent_wavevectors": 6, "frequency_cm-1": 28, "speed_km_per_s": 4.3, "lifetime_ps": 77, "percent_of_heat": 3.5}, {"branch": 4, "at": "q = (1/17, 0, 1/5)", "equivalent_wavevectors": 12, "frequency_cm-1": 36, "speed_km_per_s": 3.8, "lifetime_ps": 41, "percent_of_heat": 2.5}, {"branch": 3, "at": "q = (0, 0, 1/5)", "equivalent_wavevectors": 2, "frequency_cm-1": 24, "speed_km_per_s": 4.3, "lifetime_ps": 120, "percent_of_heat": 1.9}, {"branch": 7, "at": "q = (1/17, 1/17, 1/5)", "equivalent_wavevectors": 12, "frequency_cm-1": 55, "speed_km_per_s": 4.0, "lifetime_ps": 25, "percent_of_heat": 1.4}, {"branch": 2, "at": "q = (1/17, 0, 1/5)", "equivalent_wavevectors": 12, "frequency_cm-1": 13, "speed_km_per_s": 1.7, "lifetime_ps": 79, "percent_of_heat": 1.0}, {"branch": 2, "at": "q = (1/17, 0, 2/5)", "equivalent_wavevectors": 12, "frequency_cm-1": 23, "speed_km_per_s": 2.1, "lifetime_ps": 62, "percent_of_heat": 0.9}, {"branch": 8, "at": "q = (2/17, 1/17, 1/5)", "equivalent_wavevectors": 24, "frequency_cm-1": 77, "speed_km_per_s": 3.7, "lifetime_ps": 9.3, "percent_of_heat": 0.8}, {"branch": 4, "at": "q = (2/17, 1/17, 2/5)", "equivalent_wavevectors": 24, "frequency_cm-1": 43, "speed_km_per_s": 2.1, "lifetime_ps": 27, "percent_of_heat": 0.8}], "heat_capacity_weighted_anharmonic_linewidth_percent_of_frequency": 1.2, "cubic_forces_at_classical_thermal_displacements_percent_of_harmonic": 25, "four_phonon_percent_of_heat_carrying_phonons_scattering": 19, "tunnelling_percent_of_conductivity": 2}, "ground_state": {"method": "r²SCAN", "program": "dft", "energy_above_hull_meV_per_atom": 87, "magnetic_order": "none"}, "notes_on_the_results": {"notes": ["The conductivity would be 28% higher without four-phonon scattering, and 9% lower in the relaxation-time approximation.", "Our own correction for the longest sound waves, which phono3py's mesh samples poorly, gives 5% of the conductivity.", "By the fitted force constants, the lowest optical mode at Γ is 36 cm⁻¹, moving the atoms mostly perpendicular to c, with 89% of its kinetic energy on Cd (53% on Cd2 and 36% on Cd1) and 11% on O; and the lowest mode of the waves that double the cell, at A, is 21 cm⁻¹, moving the atoms mostly perpendicular to c, with 88% of its kinetic energy on Cd (45% on Cd2 and 44% on Cd1) and 12% on O. Under 40 cm⁻¹ the fit can be off by tens of cm⁻¹, and can hide a weak instability. A mode can be low because its atoms are heavy, so these shares needn't show which atom is held most loosely.", "A separate calculation of its harmonic spectrum, by frozen waves, found no imaginary mode at its own wavevectors.", "The remaining notes are on the crystal's structure and ground state.", "The crystal lies 87 meV per atom above another structure of this formula, a measured one (COD 9006671) in space group Fm-3m."]}, "run_times": {"this_property": ["Drawing of randomly displaced supercells: 1 s on 4 vCPUs (AMD EPYC).", "r²SCAN single point, 112 runs: from 9 s (24 atoms, 32 k-points) to 57 s (40 atoms, 72 k-points) on 16 vCPUs (AMD EPYC), summing to 38 min.", "phono3py and FourPhonon, phonon Boltzmann transport with three-phonon scattering and randomly sampled four-phonon processes, after a fit of force constants to given forces (8 atoms, 1,445 three-phonon q-points): 3.3 min on 16 vCPUs (Intel Xeon).", "Together these used 11 vCPU-hours."]}}